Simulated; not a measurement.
{"formula": "CsPu3O9", "space_group": "P-1", "property": "magnetic ground state among collinear orders", "method": {"name": "r²SCAN+U (U = 1 eV on Pu)", "program": "dft", "known_error": "Our tests don't give its error for the magnetic order of a compound of Np or Pu, and it can choose the wrong order, or give one to a crystal that really has none."}, "notes": ["The moments are spins alone, and a site's is that within a sphere whose radius is about 0.4 of its atom's shortest bond.", "A label such as Pu3 counts that element's sites, in the structure's order.", "The values with spin–orbit coupling rest on a further run, with no atom moved and the spins started along c. All the others leave it out. A small change in an actinide's spin doesn't show that the coupling matters little.", "The moments on plutonium are the spins alone, without the orbital moment, which opposes the spin and is usually as large or larger. The real moments on plutonium, and their order, may be quite different, or they may vanish.", "With spin–orbit coupling a gap in r²SCAN+U is usually too narrow, so it needn't be nearer the real one than the gap without.", "With a U, an order of the f orbitals can distort a crystal far more than it really does."], "caution": "Some of these results are doubtful; see the notes after them.", "structure": {"cell": {"a": 7.939, "b": 7.98, "c": 8.137, "alpha": 89.66, "beta": 87.97, "gamma": 60.35}, "sites": [["Cs", "2i", 0.4937, 0.4936, 0.2484], ["Pu", "1a", 0, 0, 0], ["Pu", "1b", 0, 0, 0.5], ["Pu", "1c", 0, 0.5, 0], ["Pu", "1d", 0.5, 0, 0], ["Pu", "1f", 0.5, 0, 0.5], ["Pu", "1g", 0, 0.5, 0.5], ["O", "2i", 0.0559, 0.016, 0.7564], ["O", "2i", 0.073, 0.4892, 0.2788], ["O", "2i", 0.0894, 0.6759, 0.9622], ["O", "2i", 0.0894, 0.6958, 0.5328], ["O", "2i", 0.2603, 0.9191, 0.4454], ["O", "2i", 0.2613, 0.9079, 0.0462], ["O", "2i", 0.308, 0.2713, 0.9534], ["O", "2i", 0.3249, 0.2584, 0.5452], ["O", "2i", 0.4847, 0.0764, 0.2263]], "relaxed_in": "r²SCAN+U (U = 1 eV on Pu)", "starting_structure": "a calculated one from the Alexandria database"}, "values": {"magnetic_order": "ferromagnetic", "kind_of_order_is_decided_in_this_method": true, "net_moment_μB_per_formula_unit": 7.0, "magnetisation_T": 0.36, "site_moments_μB": {"Pu3": 2.57, "Pu6": 1.86, "Pu4": 1.99, "Pu5": 2.54, "Pu1": 1.91, "Pu2": 1.96, "O2": -0.11, "O9": -0.11, "O1": -0.15, "O6": -0.12, "O5": -0.13, "O3": -0.16, "O4": -0.11, "O7": -0.12, "O8": -0.15}, "with_spin_orbit": {"sizes_of_spin_moments_μB": {"Pu": {"from": 1.72, "to": 2.41}, "O": 0.11}, "net_spin_moment_μB_per_formula_unit": 6.63}, "without_it_on_the_same_k_points": {"sizes_of_spin_moments_μB": {"Pu": {"from": 1.86, "to": 2.57}, "O": 0.13}, "net_spin_moment_μB_per_formula_unit": 7.0}, "list_of_orders_from_another_structure_or_filling": [{"order": "parallel spins", "energy_meV_per_magnetic_atom": 0}, {"order": "spins opposed in none of the Pu–Pu pairs at 4.00 Å, half at 4.02 Å and 1/4 at 5.76 Å", "energy_meV_per_magnetic_atom": 5.0}, {"order": "spins opposed in half of the Pu–Pu pairs at 4.00 Å, 1/4 at 4.02 Å and 1/4 at 5.76 Å", "energy_meV_per_magnetic_atom": 6.3}, {"order": "spins opposed in half of the Pu–Pu pairs at 4.00 Å, 1/4 at 4.02 Å and half at 5.76 Å", "energy_meV_per_magnetic_atom": 7.5}]}, "ground_state": {"method": "r²SCAN+U", "program": "dft", "energy_above_hull_meV_per_atom": 91}, "notes_on_the_results": {"notes": ["By their coarse meshes of k-points, the list's energies can be several meV off.", "The runs in the list of orders had another structure, spin state or filling of the orbitals than the ground state, so their energies don't measure the coupling of its spins.", "The crystal's relaxation began in space group P6/mmm with 13 atoms in the primitive cell, and didn't keep that symmetry.", "The pairs that O bridges at over 140° are Pu–O–Pu at 3.97 to 4.07 Å (140 to 151°).", "This is the lowest state found from 22 collinear starts. The list's distances and energies, per Pu, are from rougher runs with fewer k-points, on the structure to which parallel spins first relaxed. With the two compared states relaxed and with the full k-points, the best other state (spins opposed in none of the pairs at 4.00 Å, all at 4.02 Å and half at 5.76 Å) lies 10.5 meV per Pu higher. The list leaves out further states, from +8.2 up.", "Parallel spins gain 189 meV per Pu by a distortion that changes the crystal's symmetry, to which an opposed order led. Much of that gain may come from another filling of the f orbitals, and not from the atoms' moves.", "Another order, which lay 5.0 meV per Pu above parallel spins in the rougher runs, has no final run on this state's structure. So their lead may be smaller.", "The electrons with a U may settle in several states, and this is the lowest that a search found in this cell. The orbitals with a U have less symmetry than the starting structure, and the atoms were free to follow."]}}